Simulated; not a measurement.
{"formula": "Tl4ScCl7", "space_group": "C2/m", "property": "band gap", "method": {"name": "HSE06, without phonons or spin–orbit coupling, but for the values that name the coupling", "program": "dft", "known_error": "In our tests on 150 semiconductors to which it gave 1 to 4 eV, HSE06 missed the measured gap by 0.3 eV on average, and was up to about 1 eV too narrow in ionic ones."}, "notes": ["HSE06's band edges were sought on its k-mesh, at points where the ground state's bands lie at or near their edges, and where its own levels pointed to a narrower gap. So a place that symmetry doesn't fix is usually taken from those bands, and is only rough.", "The change that spin–orbit coupling makes to the gap is from HSE06 made self-consistent with it.", "In our tests on five halides of Tl or Pb, HSE06's gap with the coupling was 0.4 to 1.0 eV narrower than the measured one.", "Coordinates of k are in the reciprocal axes of the conventional cell."], "structure": {"cell": {"a": 20.152, "b": 5.016, "c": 7.224, "beta": 105.12}, "sites": [["Tl", "4i", 0.3127, 0, 0.7674], ["Tl", "4i", 0.4192, 0, 0.3629], ["Sc", "2a", 0, 0, 0], ["Cl", "2b", 0, 0.5, 0], ["Cl", "4i", 0.0679, 0, 0.3374], ["Cl", "4i", 0.1098, 0, 0.906], ["Cl", "4i", 0.2755, 0, 0.3242]], "relaxed_in": "r²SCAN+rVV10", "starting_structure": "a calculated one from the Alexandria database"}, "values": {"band_gap_eV": 3.64, "gap_type": "indirect", "valence_top_at": "near k = (0, 0.43, 0)", "conduction_bottom_at": "Γ", "least_direct_gap_eV": 3.67, "least_direct_gap_at": "zone-boundary point k = (1, 0, 0)", "band_gap_with_spin_orbit_eV": 3.6, "gap_type_with_spin_orbit": "indirect, but nearly direct", "least_direct_gap_with_spin_orbit_eV": 3.63}, "ground_state": {"method": "r²SCAN+rVV10", "program": "dft", "energy_above_hull_meV_per_atom": 53, "band_gap_eV": 2.83, "band_gap_with_spin_orbit_eV": 2.82, "magnetic_order": "none"}, "run_times": {"this_property": ["HSE06 single point with band energies, 2 runs (12 atoms): 14 s (15 k-points, bands at 2 k-points) and 21 s (36 k-points, bands at 5 k-points) on 16 vCPUs (Intel Xeon).", "HSE06+SOC single point with band energies (12 atoms, 15 k-points, bands at 2 k-points): 2.2 min on 16 vCPUs (Intel Xeon).", "Together these used 45 vCPU-minutes."]}}